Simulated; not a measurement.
{"formula": "MoCr2", "space_group": "Fd-3m", "property": "relaxed structure and formation energy", "method": {"name": "r²SCAN", "program": "dft", "known_error": "On alloys and other crystals with few anions or none in our tests, it missed measured formation enthalpies by 0.05 eV per atom and volumes by 1.5% on average. Its competing phases and elements may have used any of our builds. Put on one zero, their energies agreed within 0.13 meV per atom in nine of ten, but about one magnetic run in fifty ended in another state."}, "notes": ["A learned potential took the relaxation's first steps, and DFT finished it. No distortion of lower symmetry was looked for, except any that an order of spins or orbitals brings, so the crystal may be unstable against one.", "The hull is built from a list of measured and predicted phases of these elements, in the same method. Most of those were relaxed by a learned potential and then loosely by DFT, which in a few left the potential's cell as it was.", "In our tests the cohesive energies of 22 transition metals missed by 0.4 eV per atom on average, and a compound carries its elements' errors in proportion.", "The states at the Fermi level are averaged over about 0.1 eV.", "The formation energy is relative to bcc Mo and antiferromagnetic bcc Cr.", "Our list of phases has no other structure of this formula, so none was compared.", "r²SCAN puts the magnetic metals Cr, Fe and Co too low in energy beside many of their compounds, so one that has been made can seem unstable, most of all where that element is among its competing phases. In our tests, the formation energies of CoSb, Co₂P, Zr₂Co, HfCo₂, FeGe, FeSi and Cr₃Si lay about 0.1 to 0.2 eV per atom above measured ones, but those of Pt's alloys with Cr or Fe (CrPt₃, FePt, FePt₃ and Fe₃Pt) lay about as far below."], "values": {"formation_energy_eV_per_atom": 0.305, "energy_above_hull_meV_per_atom": 305, "cohesive_energy_eV_per_atom": 3.9, "band_gap_eV": 0.0, "states_at_fermi_level_per_eV_per_atom": 1.38, "unenhanced_sommerfeld_coefficient_mJ_per_K2_per_mol_of_atoms": 3.25, "density_g_per_cm3": 8.57, "volume_Å3_per_atom": 12.92, "magnetic_order": "none", "dimensions_of_bonding": 3, "is_polar": false, "nearest_neighbours_Å": {"Cr–Cr": 2.39, "Mo–Cr": 2.81}, "neighbours": {"Mo": "12 Cr at 2.81 Å and 4 Mo at 2.93 Å", "Cr": "6 Cr at 2.39 Å and 6 Mo at 2.81 Å [icosahedron]"}, "lowest_mixture_of_other_formulas": [{"formula": "Cr", "share_of_atoms": 0.667}, {"formula": "Mo", "share_of_atoms": 0.333}], "energy_above_that_mixture_meV_per_atom": 305}, "structure": {"origin_choice": 2, "cell": {"a": 6.769}, "sites": [["Mo", "8a", 0.125, 0.125, 0.125], ["Cr", "16d", 0.5, 0.5, 0.5]], "relaxed_in": "r²SCAN", "before_relaxation": {"source": "a calculated one from the Open Quantum Materials Database", "space_group": "Fd-3m", "origin_choice": 2, "cell": {"a": 6.776}, "sites": [["Mo", "8a", 0.125, 0.125, 0.125], ["Cr", "16d", 0.5, 0.5, 0.5]]}}, "notes_on_the_results": {"notes": ["No lower state came from starting with parallel or opposed spins."]}, "run_times": {"relaxation_and_ground_state": ["The learned potential PET-OMat, first guess at the structure, which DFT may not use (6 atoms): 10 s on 4 vCPUs (AMD EPYC).", "r²SCAN single point, 18 runs: from 2 s (6 atoms, 432 k-points, spin-polarised, light settings) to 44 s (12 atoms, 256 k-points, spin-polarised, light settings) on 4 vCPUs (AMD EPYC), summing to 5.1 min.", "r²SCAN relaxation, 3 runs: from 7 s (6 atoms, 8×8×8 k-mesh, 5 steps) to 1.7 min (12 atoms, 216 k-points, spin-polarised, 10 steps) on 4 vCPUs, summing to 2.9 min.", "r²SCAN relaxation, 2 runs (12 atoms, 256 k-points, spin-polarised, 7 steps): 22 to 28 s each on 16 vCPUs (Intel Xeon).", "r²SCAN single point with band energies (6 atoms, 8×8×8 k-mesh, bands at 108 k-points): 8 s on 4 vCPUs (Intel Xeon 6975P-C).", "Together these used 46 vCPU-minutes."]}}